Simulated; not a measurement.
{"film": "hydrogenated amorphous silicon nitride (SiN:H) with 20% H", "guest": "Sn", "method": "Plane-wave PAW DFT in our DFT code, at Γ, in fixed periodic cells with one added atom of the guest. Many starts were proposed by a learned potential, and r²SCAN found every structure here, with a cutoff of 330 eV, coarse grids and a held total spin. Energies are single points at those structures, with a free spin and the program's search for lower electronic states, in r²SCAN, r²SCAN+rVV10 and PBEsol at 570 eV, and in HSE06 and DD-PBE0 at 510 eV. (The cutoffs are smooth, and the program's warnings quote their upper ends, 10% higher.) Another method may prefer another site, spin or path than r²SCAN's. DD-PBE0 is PBE0 with 1/ε∞ of exact exchange, here 0.28. A full shell with a wide gap was tested for a magnetic state only in r²SCAN. There is no spin–orbit coupling, and no thermal or zero-point term. A cell's highest filled and lowest empty Kohn–Sham levels are given where they lie at the guest, shifted for its images, which can put them outside the gap.", "cells": "The film is modelled by 5 periodic cells, with no surface, which were chosen from 12 for a low energy and a wide gap. Each was built from chosen groups, with no dangling bond, by Wooten, Winer and Weaire's bond switching on our own rough springs, at a chosen 2.5 g/cm³, so its chemistry is assumed, and a deposited film has more defects. The learned potential PET-MAD-S 1.6 then relaxed each, with or without a brief anneal, and kept whichever of 40 or more local disturbances lowered it, and r²SCAN+rVV10 relaxed it to zero stress. This record uses 4 of them. Once relaxed, the fourth has one twofold N.", "check_against_measurements": "We found no measured energy of solution or charge level to check these against. Ten ions' bonds in silica, two silicate glasses and As₂Se₃ were a mean of 3.7% from those in X-ray absorption, and mostly too long, which missed our mark of 3%. The measured ions have compensating charges nearby, which these lack, and six are in a glass of another composition.", "known_errors": "Cells scatter by a median 0.14 eV, and in 10 trials another seed's first search moved the stablest energy by a mean of 0.15 eV (each about 6% of a typical one), and at worst by 0.65 eV. In cells four times as large, 9 energies at charge +1 moved by a mean of 0.02 eV (about 1%), 16 at +2 by 0.10 eV (2%), and 10 at higher charges by 0.25 eV (5%), and at worst by 0.53 eV. About a tenth of charged sites have a potential that is centred away from the guest, and can be further off. VASP's r²SCAN, at the same structures, differed from 21 energies of solution by a mean of 0.04 eV (1.5%). A search twice as hard found a site over 0.1 eV lower for 16 of 81 charges, and ended that much higher for 3. Real films have rarer and deeper sites, and other defects, than a few small cells do, and their density may differ.", "film_alone": {"atoms_in_a_cell": {"Si": 44, "N": 62, "H": 26}, "density_g_per_cm3": 2.55, "r²SCAN_permittivity_at_Γ_as_a_median_of_three_cells": {"static": 6.71, "optical": 3.53}, "gap_at_Γ_eV": {"r²SCAN": 4.3, "r²SCAN+rVV10": 4.19, "PBEsol": 3.71, "HSE06": 5.17, "DD-PBE0": 6.19}, "flaws_summed_over_these_cells": {"N with 4 bonds": 1, "N with 2 bonds": 1}}, "definitions": "An energy of solution is that of moving one atom from its own crystal (white (β) Sn, relaxed in each semilocal method on a dense mesh), or from the vacuum, to the lowest site found in a cell. Any electrons go to or from the middle of that method's gap. A real contact sets another Fermi level, and each eV higher adds the charge × 1 eV, so a negative energy needn't mean that the metal dissolves. A charge is the whole cell's, and needn't be the guest's oxidation state. Its images are corrected by Kumagai and Oba's scheme. Charges from 0 to +4 were tried. A learned potential relaxed over 100 starts in a cell, in its voids and its bonds, and at each charge r²SCAN relaxed the lowest few and some others. In cell 3 r²SCAN also started from low sites found there for Tl. The guest replaces no atom, so a slow reaction with the film could end lower. A charge has values only if r²SCAN leaves no loose electron, hole or spin in the film in at least half of the cells, though the film's own bonds may take up or give a pair of electrons. A level under 0 or over the gap lies in a band. Two of the film's atoms count as bonded up to 0.33 Å over their covalent radii's sum, unless both are Si, Ge, B or P and they share two or more N, O or C neighbours. A bond is listed as broken or made only if their distance also changes by over 0.5 Å, and a metal's contacts with metals, Si or Ge aren't listed.", "stablest_charge_at_mid-gap": {"r²SCAN": "0", "r²SCAN+rVV10": "0", "PBEsol": "0", "HSE06": "0", "DD-PBE0": "0"}, "its_mean_energy_of_solution_eV": {"from_its_crystal": {"r²SCAN+rVV10": 1.32, "PBEsol": 1.54}, "from_the_free_atom": {"r²SCAN+rVV10": -2.07, "PBEsol": -2.03, "HSE06": -1.26, "DD-PBE0": -1.27}}, "references'_moments_μB": {"the_free_atom": 2.0}, "mean_charge_levels_over_the_valence_edge_eV": {"r²SCAN": {"+4/+2": -0.28, "+2/0": 1.48}, "r²SCAN+rVV10": {"+4/+2": -0.29, "+2/0": 1.48}, "PBEsol": {"+4/+2": -0.39, "+2/0": 1.39}, "HSE06": {"+4/+2": 0.41, "+2/0": 2.17}, "DD-PBE0": {"+4/+2": 0.94, "+2/0": 2.71}}, "methods_agree_on": {"the_stablest_charge": true, "the_sign_from_its_crystal": true, "the_sign_from_the_free_atom": true}, "by_charge": {"0": {"mean_from_its_crystal_eV": {"r²SCAN+rVV10": 1.32, "PBEsol": 1.54}, "mean_from_the_free_atom_eV": {"r²SCAN+rVV10": -2.07, "PBEsol": -2.03, "HSE06": -1.26, "DD-PBE0": -1.27}, "r²SCAN_lowest_sites": {"cell 1": {"film's_bonds_changed": {"broken": {"N–H": 1}}, "neighbours_Å": "H 1.80, N 2.10, H 2.25", "guest's_Bader_charge_e": 1.08, "cell's_moment_μB": 0, "lowest_empty_level": {"over_the_film's_valence_edge_eV": 3.09, "share_on_the_guest": 0.32}, "atoms_within_3.6_Å_of_the_guest_xyz": "H -0.27 0.12 1.77; N 0.62 -2.01 0.10; H -2.02 -0.96 0.26; H 2.00 0.96 1.07; H -0.20 2.97 -0.27; H 0.90 0.98 -2.73; H -2.81 1.11 0.70; Si 0.70 -2.80 -1.40; H 0.41 -0.84 3.14; Si 3.15 0.01 1.07; Si 1.90 -2.60 1.05; H -1.14 1.81 2.68; N -0.70 -2.35 -2.41; N -1.80 1.78 -2.34; N -1.14 3.30 -0.10; N 3.46 -0.38 -0.59; N 2.65 -1.39 1.99"}, "cell 2": {"from_its_crystal_eV": 1.6, "film's_bonds_changed": {"broken": {"N–H": 1}}, "neighbours_Å": "H 1.79, N 2.20, N 2.54, N 2.55", "guest's_Bader_charge_e": 1.11, "cell's_moment_μB": 0, "highest_filled_level": {"over_the_film's_valence_edge_eV": 0.82, "share_on_the_guest": 0.35}}, "cell 3": {"from_its_crystal_eV": 1.93, "film's_bonds_changed": {"broken": {"N–H": 1}}, "neighbours_Å": "H 1.78, N 2.10, N 2.65", "guest's_Bader_charge_e": 1.09, "cell's_moment_μB": 0, "highest_filled_level": {"over_the_film's_valence_edge_eV": 0.46, "share_on_the_guest": 0.34}, "atoms_within_3.6_Å_of_the_guest_xyz": "H 0.52 0.33 -1.67; N -1.91 -0.58 -0.64; H 1.80 1.39 -1.17; H 2.06 -1.63 0.23; N -0.58 2.59 0.05; H 0.34 -1.95 -1.90; H -0.45 2.55 1.06; H -0.56 0.25 2.87; H -0.64 0.64 -2.86; N 2.12 2.25 -0.71; N -0.83 -2.40 2.11; Si -1.44 -0.91 2.84; Si -3.11 -1.21 0.41; Si -2.45 -0.65 -2.23; N -2.93 -0.47 1.97; Si 0.82 3.43 -0.69"}, "cell 4": {"film's_bonds_changed": {"broken": {"N–H": 1}}, "neighbours_Å": "H 1.81, N 2.23, N 2.27", "guest's_Bader_charge_e": 1.1, "cell's_moment_μB": 0, "highest_filled_level": {"over_the_film's_valence_edge_eV": 0.8, "share_on_the_guest": 0.41}}}}, "+1": {"mean_from_its_crystal_eV": {"r²SCAN": 2.3, "r²SCAN+rVV10": 2.06, "PBEsol": 2.14}, "mean_from_the_free_atom_eV": {"r²SCAN": -0.82, "r²SCAN+rVV10": -1.33, "PBEsol": -1.43, "HSE06": -0.79, "DD-PBE0": -0.84}, "r²SCAN_lowest_sites": {"cell 1": {"from_its_crystal_eV": 2.75, "charge_correction_in_that_eV": 0.24, "film's_bonds_changed": "none", "neighbours_Å": "N 2.48", "guest's_Bader_charge_e": 0.76, "cell's_moment_μB": 1.0, "guest's_Hirshfeld_moment_μB": 0.65, "highest_filled_level": {"over_the_film's_valence_edge_eV": 0.71, "share_on_the_guest": 0.49}, "atoms_within_3.6_Å_of_the_guest_xyz": "H 1.93 0.57 1.21; N 0.54 -2.41 0.22; H -2.06 -1.38 0.37; H -0.32 -2.67 0.69; H 0.89 0.61 -2.62; N -1.13 2.71 0.07; H -2.84 0.69 0.79; N -1.81 1.34 -2.22; H -0.35 3.16 -0.40; Si 3.11 -0.37 1.19; H -1.18 1.43 2.87; Si -2.47 2.26 -0.90; H 0.42 -1.23 3.24; N 3.39 -0.75 -0.48; Si 0.66 -3.21 -1.35; N -3.35 1.17 0.07; H 2.74 1.65 -1.58"}, "cell 2": {"from_its_crystal_eV": 2.69, "charge_correction_in_that_eV": 0.23, "film's_bonds_changed": "none", "neighbours_Å": "N 2.42, N 2.52, N 2.63", "guest's_Bader_charge_e": 0.76, "cell's_moment_μB": 1.0, "guest's_Hirshfeld_moment_μB": 0.6, "highest_filled_level": {"over_the_film's_valence_edge_eV": 1.67, "share_on_the_guest": 0.47}}, "cell 3": {"from_its_crystal_eV": 2.15, "charge_correction_in_that_eV": 0.13, "film's_bonds_changed": {"broken": {"Si–N": 2, "Si–H": 1}, "made": {"Si–N": 2, "N–H": 1}}, "neighbours_Å": "N 2.46, Si 2.56, Si 2.65", "guest's_Bader_charge_e": 0.6, "cell's_moment_μB": 1.0, "guest's_Hirshfeld_moment_μB": 0.45, "highest_filled_level": {"over_the_film's_valence_edge_eV": 1.06, "share_on_the_guest": 0.38}, "lowest_empty_level": {"over_the_film's_valence_edge_eV": 2.15, "share_on_the_guest": 0.38}}, "cell 4": {"from_its_crystal_eV": 1.64, "charge_correction_in_that_eV": 0.23, "film's_bonds_changed": "none", "neighbours_Å": "N 2.19, N 2.52", "guest's_Bader_charge_e": 0.72, "cell's_moment_μB": 1.0, "guest's_Hirshfeld_moment_μB": 0.62, "highest_filled_level": {"over_the_film's_valence_edge_eV": 1.47, "share_on_the_guest": 0.54}, "lowest_empty_level": {"over_the_film's_valence_edge_eV": 2.89, "share_on_the_guest": 0.45}, "atoms_within_3.6_Å_of_the_guest_xyz": "N 1.79 -0.83 -0.95; N 0.33 -2.01 1.48; H -0.62 -2.39 1.47; H -1.43 0.67 -2.57; H 0.12 2.18 -2.13; N -2.84 1.20 -0.29; N 0.48 2.79 -1.39; H -3.24 0.32 0.03; Si 3.16 -0.86 0.10; H -1.71 -2.55 -1.16; Si 0.43 -1.27 3.10; Si 1.42 -3.06 0.41; N 3.15 0.38 1.25; Si 1.70 -1.96 -2.21"}}}, "+2": {"mean_from_its_crystal_eV": {"r²SCAN": 2.85, "r²SCAN+rVV10": 2.55, "PBEsol": 2.47}, "mean_from_the_free_atom_eV": {"r²SCAN": -0.28, "r²SCAN+rVV10": -0.84, "PBEsol": -1.09, "HSE06": -0.43, "DD-PBE0": -0.49}, "r²SCAN_lowest_sites": {"cell 1": {"from_its_crystal_eV": 3.45, "charge_correction_in_that_eV": 0.94, "film's_bonds_changed": {"broken": {"N–H": 1}, "made": {"N–H": 1}}, "neighbours_Å": "N 2.19, N 2.30, N 2.43", "guest's_Bader_charge_e": 1.27, "cell's_moment_μB": 0, "lowest_empty_level": {"over_the_film's_valence_edge_eV": 2.45, "share_on_the_guest": 0.4}, "atoms_within_3.6_Å_of_the_guest_xyz": "N -1.19 1.16 -1.42; N 1.03 1.77 1.05; N 2.29 -0.08 -0.80; H -1.47 -1.56 1.21; H 2.66 0.73 -0.30; H 1.95 1.91 0.64; H 1.40 -2.47 0.02; H -2.53 -1.63 -0.64; H 0.64 -2.27 -2.12; Si -2.78 0.44 -1.73; Si -0.33 2.39 -2.30; Si 1.26 1.38 2.82; Si 2.27 0.46 -2.49; N -3.23 -0.90 -0.68; N 1.40 1.93 -2.48; Si 0.34 3.39 0.62; N -1.92 -2.31 1.73; N 0.77 -2.61 2.31; N -0.36 1.42 3.26; N 1.65 -0.23 3.19"}, "cell 2": {"from_its_crystal_eV": 2.86, "charge_correction_in_that_eV": 0.96, "film's_bonds_changed": "none", "neighbours_Å": "N 2.42, N 2.45, N 2.50", "guest's_Bader_charge_e": 1.32, "cell's_moment_μB": 0, "lowest_empty_level": {"over_the_film's_valence_edge_eV": 2.68, "share_on_the_guest": 0.47}, "atoms_within_3.6_Å_of_the_guest_xyz": "N 0.45 2.38 0.08; N 1.86 -1.46 -0.65; N 1.09 0.91 -2.06; N 2.01 0.70 1.87; H 2.07 0.65 -1.97; H 2.64 -0.92 -0.99; N -2.83 -0.87 0.39; Si 1.29 2.29 1.66; H 2.83 0.77 1.23; N -2.62 0.52 -1.78; Si 1.00 -2.37 -1.94; N -2.62 1.71 0.84; Si 1.12 2.61 -1.65; N -1.28 -1.90 2.37; N 0.03 -3.33 -0.86; N 1.63 -2.01 2.26; N 0.01 -1.46 -3.13; Si 2.53 -2.30 0.80; Si -3.14 -1.05 -1.29; Si 0.52 0.14 -3.53"}, "cell 3": {"from_its_crystal_eV": 2.86, "charge_correction_in_that_eV": 0.94, "film's_bonds_changed": {"broken": {"N–H": 1}, "made": {"N–H": 1}}, "neighbours_Å": "N 2.08, N 2.36", "guest's_Bader_charge_e": 1.25, "cell's_moment_μB": 0, "lowest_empty_level": {"over_the_film's_valence_edge_eV": 1.75, "share_on_the_guest": 0.47}}, "cell 4": {"from_its_crystal_eV": 2.23, "charge_correction_in_that_eV": 0.97, "film's_bonds_changed": "none", "neighbours_Å": "N 2.16, N 2.53, N 2.61", "guest's_Bader_charge_e": 1.31, "cell's_moment_μB": 0, "lowest_empty_level": {"over_the_film's_valence_edge_eV": 2.02, "share_on_the_guest": 0.47}, "atoms_within_3.6_Å_of_the_guest_xyz": "N 1.27 -1.15 -1.32; N -0.15 -2.27 1.10; N 2.47 0.05 0.84; H -1.14 -2.52 1.01; N 0.02 2.41 -1.71; Si 2.68 -1.24 -0.29; H -0.34 1.83 -2.48; H 1.66 2.53 0.95; N 1.08 -0.38 3.03; Si -0.09 -1.67 2.79; Si 2.79 1.73 0.42; N -3.25 0.79 -0.68; N -1.68 2.91 0.63; H -1.92 0.37 -2.92; Si 0.89 -3.40 0.05; N -1.69 -0.96 3.02; N -0.90 1.67 3.05"}}}, "+3": {"mean_from_its_crystal_eV": {"r²SCAN": 5.37, "r²SCAN+rVV10": 5.03, "PBEsol": 4.83}, "mean_from_the_free_atom_eV": {"r²SCAN": 2.25, "r²SCAN+rVV10": 1.65, "PBEsol": 1.26, "HSE06": 2.03, "DD-PBE0": 1.98}, "r²SCAN_lowest_sites": {"cell 1": {"from_its_crystal_eV": 6.36, "charge_correction_in_that_eV": 1.78, "film's_bonds_changed": {"broken": {"N–H": 1}, "made": {"N–H": 1}}, "neighbours_Å": "N 2.18, N 2.30, N 2.43", "guest's_Bader_charge_e": 1.28, "cell's_moment_μB": 1.0, "atoms_within_3.6_Å_of_the_guest_xyz": "N -1.19 1.17 -1.40; N 1.02 1.77 1.05; N 2.30 -0.09 -0.79; H -1.43 -1.50 1.32; H 2.66 0.72 -0.28; H 1.95 1.91 0.63; H 1.39 -2.48 0.04; H -2.51 -1.60 -0.56; H 0.64 -2.27 -2.12; Si -2.78 0.45 -1.72; Si -0.32 2.38 -2.29; Si 1.25 1.38 2.82; Si 2.28 0.46 -2.47; N -3.23 -0.89 -0.66; N 1.40 1.93 -2.47; N -1.90 -2.30 1.74; Si 0.33 3.39 0.62; N -0.37 1.41 3.26; N 1.66 -0.23 3.18"}, "cell 2": {"from_its_crystal_eV": 5.62, "charge_correction_in_that_eV": 1.84, "film's_bonds_changed": {"broken": {"Si–N": 1}, "made": {"Si–N": 1}}, "neighbours_Å": "N 2.18, N 2.44, N 2.48, N 2.60", "guest's_Bader_charge_e": 1.59, "cell's_moment_μB": 1.0, "guest's_Hirshfeld_moment_μB": 0.28, "highest_filled_level": {"over_the_film's_valence_edge_eV": -1.06, "share_on_the_guest": 0.25}, "lowest_empty_level": {"over_the_film's_valence_edge_eV": -0.38, "share_on_the_guest": 0.28}}, "cell 3": {"from_its_crystal_eV": 4.59, "charge_correction_in_that_eV": 1.55, "film's_bonds_changed": {"broken": {"Si–N": 2, "Si–H": 1}, "made": {"Si–N": 3, "N–H": 1}}, "neighbours_Å": "N 2.42, N 2.58, Si 2.66", "guest's_Bader_charge_e": 1.01, "cell's_moment_μB": 1.0, "guest's_Hirshfeld_moment_μB": 0.36, "highest_filled_level": {"over_the_film's_valence_edge_eV": -0.13, "share_on_the_guest": 0.29}, "lowest_empty_level": {"over_the_film's_valence_edge_eV": 1.06, "share_on_the_guest": 0.33}}, "cell 4": {"from_its_crystal_eV": 4.93, "charge_correction_in_that_eV": 1.79, "film's_bonds_changed": "none", "neighbours_Å": "N 2.16, N 2.51, N 2.61", "guest's_Bader_charge_e": 1.32, "cell's_moment_μB": 1.0, "atoms_within_3.6_Å_of_the_guest_xyz": "N 1.27 -1.15 -1.32; N -0.15 -2.25 1.10; N 2.47 0.05 0.84; H -1.14 -2.49 1.00; N 0.01 2.41 -1.72; Si 2.68 -1.24 -0.29; H -0.34 1.82 -2.47; H 1.65 2.53 0.94; N 1.08 -0.38 3.03; Si -0.09 -1.66 2.78; Si 2.79 1.73 0.41; N -1.68 2.90 0.63; N -3.26 0.79 -0.69; Si 0.87 -3.38 0.05; H -1.92 0.38 -2.90; N -1.69 -0.96 3.03; N -0.91 1.67 3.05"}}}, "+4": {"mean_from_its_crystal_eV": {"r²SCAN": 7.71, "r²SCAN+rVV10": 7.33, "PBEsol": 6.97}, "mean_from_the_free_atom_eV": {"r²SCAN": 4.58, "r²SCAN+rVV10": 3.94, "PBEsol": 3.4, "HSE06": 3.92, "DD-PBE0": 3.81}, "r²SCAN_lowest_sites": {"cell 1": {"from_its_crystal_eV": 8.3, "charge_correction_in_that_eV": 3.36, "film's_bonds_changed": {"broken": {"Si–H": 1}, "made": {"Si–N": 1, "N–H": 1}}, "neighbours_Å": "H 2.25, N 2.35, N 2.36, N 2.46", "guest's_Bader_charge_e": 1.33, "cell's_moment_μB": 0, "lowest_empty_level": {"over_the_film's_valence_edge_eV": 1.07, "share_on_the_guest": 0.4}, "atoms_within_3.6_Å_of_the_guest_xyz": "H -1.14 -1.76 0.82; N -0.85 1.08 -1.91; N -2.20 0.82 0.25; N -0.19 2.43 0.35; Si -1.55 2.17 -0.70; H -2.31 1.05 1.23; H 0.62 2.89 -0.04; H 1.74 0.26 -2.38; H 0.60 -2.88 1.07; N 1.48 -2.70 0.59; H 2.77 0.28 1.63; H -0.28 1.05 3.11; N -2.94 -0.75 -1.80; N -1.06 1.67 2.93; Si 0.36 1.94 -2.94; N 0.13 -2.97 -1.95; Si -2.10 0.25 -2.86; Si -2.44 -2.49 0.80; Si -3.57 -0.09 -0.39"}, "cell 2": {"from_its_crystal_eV": 8.46, "charge_correction_in_that_eV": 3.39, "film's_bonds_changed": {"broken": {"Si–N": 1}, "made": {"Si–N": 1}}, "neighbours_Å": "N 2.15, N 2.28, N 2.30, N 2.35, N 2.45", "guest's_Bader_charge_e": 2.04, "cell's_moment_μB": 0, "lowest_empty_level": {"over_the_film's_valence_edge_eV": -0.33, "share_on_the_guest": 0.3}}, "cell 3": {"from_its_crystal_eV": 6.34, "charge_correction_in_that_eV": 3.03, "film's_bonds_changed": {"broken": {"Si–N": 2, "Si–H": 1}, "made": {"Si–N": 3, "N–H": 1}}, "neighbours_Å": "N 2.44, N 2.47, N 2.52", "guest's_Bader_charge_e": 1.3, "cell's_moment_μB": 0}, "cell 4": {"from_its_crystal_eV": 7.73, "charge_correction_in_that_eV": 3.03, "film's_bonds_changed": {"broken": {"Si–N": 2, "Si–H": 1}, "made": {"Si–N": 3}}, "neighbours_Å": "H 1.68, N 2.00, N 2.06, N 2.24", "guest's_Bader_charge_e": 1.99, "cell's_moment_μB": 0, "lowest_empty_level": {"over_the_film's_valence_edge_eV": 1.84, "share_on_the_guest": 0.18}}}}}, "doubts": ["Some of these results are doubtful; see the notes after them."], "notes_on_the_results": {"doubts": ["No lower charge than the stablest was tried.", "At charge 0 in cell 4, the guest binds to or undoes a flaw of the cell's own (N with 2 bonds), which may hold some of the charge, and may be rarer in a real film.", "At charge +1 in cell 4, the guest binds to or undoes a flaw of the cell's own (N with 2 bonds), which may hold some of the charge, and may be rarer in a real film.", "At charge +2 in cell 4, the guest binds to or undoes a flaw of the cell's own (N with 2 bonds), which may hold some of the charge, and may be rarer in a real film.", "At charge +3 in cell 1, in r²SCAN, r²SCAN+rVV10, PBEsol, HSE06 and DD-PBE0, a hole lies in the film, or in a new bond between its anions.", "At charge +3 in cell 4, in r²SCAN, r²SCAN+rVV10, PBEsol, HSE06 and DD-PBE0, a hole lies in the film, or in a new bond between its anions.", "At charge +3 in cell 4, the guest binds to or undoes a flaw of the cell's own (N with 2 bonds), which may hold some of the charge, and may be rarer in a real film.", "At charge +3, the cells' sites rank quite differently in HSE06 and DD-PBE0 than in r²SCAN, so the mean there is probably too high, and its levels unsure.", "At charge +4 in cell 4, the guest binds to or undoes a flaw of the cell's own (N with 2 bonds), which may hold some of the charge, and may be rarer in a real film."]}, "run_times": ["the guest's starting places, by geometry alone, 4 runs: 15 to 17 s each on 4 vCPUs (AMD EPYC).", "relaxations with a learned potential, and not DFT, 40 runs (133 atoms): 3 to 39 s each on one shared H100.", "relaxations at each charge, in r²SCAN at the searches' cutoff, in our DFT code, 4 runs (133 atoms): 1,173 to 2,517 s each on 8 vCPUs (AMD EPYC).", "single points in r²SCAN, then r²SCAN+rVV10, then PBEsol, with the search for lower states, in our DFT code, 24 runs (132 to 133 atoms): 40 to 297 s each on 8 vCPUs (AMD EPYC, AMD EPYC 9755, Intel Xeon).", "single points in HSE06, then DD-PBE0, with the search for lower states, in our DFT code, 16 runs (132 to 133 atoms): 13 to 35 s each on one H200.", "relaxations of the film with the guest taken out, in r²SCAN at the searches' cutoff, in our DFT code, 7 runs (132 atoms): 138 to 881 s each on 4 vCPUs (AMD EPYC, AMD EPYC 9755, Intel Xeon).", "single points in r²SCAN, with the search for lower states, in our DFT code, 7 runs (132 atoms): 52 to 242 s each on 8 vCPUs (AMD EPYC, AMD EPYC 9755).", "relaxations at each charge, in r²SCAN at the searches' cutoff, in our DFT code, 6 runs (133 atoms): 55 to 498 s each on 4 vCPUs (AMD EPYC, AMD EPYC 9755).", "single points in HSE06, then DD-PBE0, with the search for lower states, in our DFT code, 3 runs (133 atoms): 14 to 31 s each on one H100.", "single points in HSE06, then DD-PBE0, with the search for lower states, in our DFT code, 5 runs (133 atoms): 131 to 937 s each on 16 vCPUs (AMD EPYC, AMD EPYC 9755, Intel Xeon).", "the free atom in r²SCAN, in our DFT code (1 atoms): 185 s on 8 vCPUs (AMD EPYC).", "the free atom in r²SCAN+rVV10, in our DFT code (1 atoms): 380 s on 8 vCPUs (AMD EPYC).", "the free atom in PBEsol, in our DFT code (1 atoms): 100 s on 8 vCPUs (AMD EPYC).", "the free atom in HSE06, in our DFT code (1 atoms): 107 s on 8 vCPUs (AMD EPYC).", "the free atom in DD-PBE0, in our DFT code (1 atoms): 99 s on 8 vCPUs (AMD EPYC).", "the guest's own crystal, relaxed in r²SCAN, in our DFT code (4 atoms): 27 s on 8 vCPUs (AMD EPYC).", "the guest's own crystal, relaxed in r²SCAN+rVV10, in our DFT code (4 atoms): 42 s on 8 vCPUs (AMD EPYC).", "the guest's own crystal, relaxed in PBEsol, in our DFT code (4 atoms): 17 s on 8 vCPUs (AMD EPYC)."]}